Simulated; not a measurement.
{"formula": "K4OsO4", "space_group": "C2/m", "property": "a calculation that gave no result", "of": {"calculation": "magnetocrystalline anisotropy", "settings": {"functional": "r2SCAN", "self-consistent": false}}, "method": {"name": "magnetocrystalline anisotropy, for the crystal as relaxed in r²SCAN", "program": "dft"}, "notes": ["The remaining notes are on the crystal's structure and ground state.", "The magnetic orders were compared without spin–orbit coupling, which is strong on Os, and can change which is lowest.", "r²SCAN can choose the wrong magnetic order, or give one to a crystal that really has none."], "caution": "The crystal's structure or ground state is in some doubt; see the notes after the results.", "structure": {"cell": {"a": 9.222, "b": 6.278, "c": 6.153, "beta": 106.29}, "sites": [["K", "4i", 0.1922, 0, 0.5836], ["K", "4i", 0.3774, 0, 0.1359], ["Os", "2a", 0, 0, 0], ["O", "8j", 0.1077, 0.2128, 0.199]], "relaxed_in": "r²SCAN", "starting_structure": "a calculated one, made by putting other elements into a structure from the Materials Project or the Crystallography Open Database and relaxing it with the learned potential PET-OMat"}, "ground_state": {"method": "r²SCAN", "program": "dft", "energy_above_hull_meV_per_atom": 11, "magnetic_order": "antiferromagnetic"}, "notes_on_the_results": {"notes": ["The anisotropy is not settled, since second variation couldn't be solved, and self-consistent runs alone aren't made for an order of so low a symmetry. The finest k-mesh has 54 points, with a smearing of 0.05 eV.", "The remaining notes are on the crystal's structure and ground state.", "The crystal lies 11 meV per atom above another structure of this formula, one built by analogy with a form of Rb₄OsO₄, in space group I4/m.", "Without a U, the gap in r²SCAN of a compound with moments on an open d shell can be several times too narrow."]}, "run_times": {"this_calculation": ["r²SCAN single point with force-theorem magnetic anisotropy, stopped by an error (18 atoms, 54 k-points, spin-polarised): 43 s on 16 vCPUs (AMD EPYC).", "r²SCAN single point (18 atoms, 54 k-points, spin-polarised): 28 s on 16 vCPUs (Intel Xeon).", "pymatgen, Ewald sums of magnetic dipoles: 1 s on 4 vCPUs (AMD EPYC).", "Together these used 19 vCPU-minutes."]}}